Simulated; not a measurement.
{"formula": "Cs2Hg3Se4", "space_group": "Ibam", "property": "spin–orbit splittings at the band edges", "method": {"name": "r²SCAN with spin–orbit coupling", "program": "dft", "known_error": "In our tests on 11 semiconductors with no atom heavier than tellurium, r²SCAN's split-off energies were typically 5% under the measured ones (in Carrier and Wei, arXiv:cond-mat/0403409), while its gaps are usually too narrow, and its spin splittings have had only one test against measurement (Sakano et al., arXiv:1205.3005)."}, "notes": ["The bands, and so the gap, were made self-consistent with spin–orbit coupling, with no atom moved.", "The crystal has an inversion, which with time reversal keeps every level twofold, so no band's spins are split.", "The remaining notes are on the crystal's structure and ground state.", "The gap in r²SCAN+rVV10 is typically 20 to 30% too narrow, by our tests."], "structure": {"cell": {"a": 6.456, "b": 12.11, "c": 14.77}, "sites": [["Cs", "8j", 0.2326, 0.3811, 0], ["Hg", "4a", 0, 0, 0.25], ["Hg", "8g", 0, 0.3366, 0.25], ["Se", "16k", 0.2184, 0.133, 0.1385]], "relaxed_in": "r²SCAN+rVV10", "starting_structure": "a calculated one from the Materials Project"}, "values": {"r²SCAN_gap_without_the_coupling_eV": 1.79, "r²SCAN_gap_with_the_coupling_eV": 1.74, "valence_top_at": "Γ", "conduction_bottom_at": "Γ", "valence_spin_splitting_meV": 0, "valence_spin_splitting_coefficient_α_eV_Å": 0, "conduction_spin_splitting_meV": 0, "conduction_spin_splitting_coefficient_α_eV_Å": 0}, "measured": ["Measured: band gap 2.6 eV.", "Measured: band gap 2.1 eV."], "ground_state": {"method": "r²SCAN+rVV10", "program": "dft", "energy_above_hull_meV_per_atom": 0, "magnetic_order": "none"}, "notes_on_the_results": {"notes": ["Without the coupling, neither edge is a threefold level that lies clear of the other bands, so no split-off energy is given."]}, "run_times": {"this_property": ["r²SCAN single point, 2 runs (18 atoms): 14 s (24 k-points) and 34 s (81 k-points) on 4 vCPUs (AMD EPYC).", "r²SCAN single point with band energies (18 atoms, 24 k-points, bands at 58 k-points): 19 s on 16 vCPUs (AMD EPYC).", "r²SCAN single point with band energies (18 atoms, 24 k-points, bands at 4 k-points): 17 s on 4 vCPUs (AMD EPYC).", "r²SCAN+SOC single point with band energies (18 atoms, 24 k-points, with a search for the band edges over many further k-points): 34 s on 16 vCPUs (AMD EPYC).", "Together these used 18 vCPU-minutes."]}}